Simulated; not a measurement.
{"formula": "Ba2Sr2CaTi5O15", "space_group": "Pm", "property": "dielectric response", "method": {"name": "r²SCAN perturbation theory, at 0 K", "program": "dft", "known_error": "In our tests against measurements, in r²SCAN, electronic permittivities over 5, in transition metals' compounds, were typically 16% too high (12 crystals)."}, "notes": ["The indices and the reflectance, at normal incidence, hold well below the gap and above the vibrations, and the polarisability is by Clausius and Mossotti's relation. A single permittivity is a mean over directions, and the single index and the reflectance follow from the mean electronic permittivity. The principal indices are listed lowest first, and the birefringence is their spread.", "Tensors have x along a and y in the plane of a and b, and a Born tensor is that of the atom at its site's listed position, with a row for each direction of the field. An element's sites are numbered in the structure's order.", "The listed frequencies are harmonic, at Γ and transverse, with each degenerate set given once. Stability away from Γ wasn't calculated.", "The remaining notes are on the crystal's structure and ground state.", "The gap in r²SCAN is typically 20 to 30% too narrow, by our tests."], "caution": "Some of these results are doubtful; see the notes after them.", "structure": {"cell": {"a": 8.803, "b": 3.916, "c": 8.921, "beta": 88.94}, "sites": [["Ba", "1a", 0, 0, 0], ["Ba", "1a", 0.2025, 0, 0.3991], ["Sr", "1a", 0.3994, 0, 0.7926], ["Sr", "1a", 0.599, 0, 0.19], ["Ca", "1a", 0.7883, 0, 0.5757], ["Ti", "1b", 0.0929, 0.5, 0.6942], ["Ti", "1b", 0.3037, 0.5, 0.089], ["Ti", "1b", 0.5015, 0.5, 0.4948], ["Ti", "1b", 0.6967, 0.5, 0.8871], ["Ti", "1b", 0.8947, 0.5, 0.2972], ["O", "1a", 0.1094, 0, 0.7061], ["O", "1a", 0.3115, 0, 0.1036], ["O", "1a", 0.517, 0, 0.5089], ["O", "1a", 0.7003, 0, 0.9046], ["O", "1a", 0.8968, 0, 0.3156], ["O", "1b", 0.1037, 0.5, 0.2057], ["O", "1b", 0.212, 0.5, 0.9056], ["O", "1b", 0.3102, 0.5, 0.6056], ["O", "1b", 0.419, 0.5, 0.3048], ["O", "1b", 0.5052, 0.5, 1.0025], ["O", "1b", 0.6074, 0.5, 0.7058], ["O", "1b", 0.7124, 0.5, 0.4205], ["O", "1b", 0.7968, 0.5, 0.1163], ["O", "1b", 0.9047, 0.5, 0.8061], ["O", "1b", 1.0014, 0.5, 0.5123]], "relaxed_in": "r²SCAN", "starting_structure": "a calculated one from the Materials Project"}, "values": {"static_permittivity": null, "electronic_permittivity": 5.39, "ionic_permittivity": null, "refractive_index": 2.32, "principal_refractive_indices": [2.25, 2.354, 2.356], "birefringence": 0.106, "reflectance_below_the_gap": 0.158, "electronic_polarisability_Å3_per_formula_unit": 43.6, "static_permittivity_tensor": null, "electronic_permittivity_tensor": [[5.42, 0, -0.21], [0, 5.55, 0], [-0.21, 0, 5.18]], "born_charges_e": [{"site": "Ba1", "mean": 2.74, "tensor": [[2.67, 0, 0.05], [0, 2.73, 0], [0.06, 0, 2.83]]}, {"site": "Ba2", "mean": 2.73, "tensor": [[2.69, 0, 0.09], [0, 2.74, 0], [0.02, 0, 2.77]]}, {"site": "Sr1", "mean": 2.54, "tensor": [[2.5, 0, -0.03], [0, 2.51, 0], [0.03, 0, 2.61]]}, {"site": "Sr2", "mean": 2.56, "tensor": [[2.63, 0, 0.02], [0, 2.51, 0], [0.01, 0, 2.54]]}, {"site": "Ca", "mean": 2.52, "tensor": [[2.52, 0, 0.01], [0, 2.51, 0], [0.03, 0, 2.53]]}, {"site": "Ti1", "mean": 6.46, "tensor": [[6.35, 0, -0.46], [0, 6.88, 0], [-0.4, 0, 6.15]]}, {"site": "Ti2", "mean": 6.49, "tensor": [[6.66, 0, -0.35], [0, 6.88, 0], [-0.41, 0, 5.92]]}, {"site": "Ti3", "mean": 6.45, "tensor": [[6.64, 0, -0.3], [0, 6.69, 0], [-0.42, 0, 6.01]]}, {"site": "Ti4", "mean": 6.5, "tensor": [[6.7, 0, -0.48], [0, 6.88, 0], [-0.52, 0, 5.91]]}, {"site": "Ti5", "mean": 6.4, "tensor": [[6.36, 0, -0.61], [0, 6.75, 0], [-0.44, 0, 6.09]]}, {"site": "O1", "mean": -3.16, "tensor": [[-1.87, 0, 0.13], [0, -5.56, 0], [0.14, 0, -2.04]]}, {"site": "O2", "mean": -3.15, "tensor": [[-1.99, 0, 0.06], [0, -5.52, 0], [0.05, 0, -1.92]]}, {"site": "O3", "mean": -3.07, "tensor": [[-2.05, 0, -0.01], [0, -5.36, 0], [0.01, 0, -1.8]]}, {"site": "O4", "mean": -3.14, "tensor": [[-2.05, 0, 0.01], [0, -5.56, 0], [0.02, 0, -1.82]]}, {"site": "O5", "mean": -3.1, "tensor": [[-1.97, 0, 0.1], [0, -5.4, 0], [0.08, 0, -1.92]]}, {"site": "O6", "mean": -3.13, "tensor": [[-4.51, 0, 1.29], [0, -2.15, 0], [1.35, 0, -2.73]]}, {"site": "O7", "mean": -2.86, "tensor": [[-2.59, 0, -1.21], [0, -1.94, 0], [-1.13, 0, -4.06]]}, {"site": "O8", "mean": -3.08, "tensor": [[-4.53, 0, 1.34], [0, -2.07, 0], [1.36, 0, -2.64]]}, {"site": "O9", "mean": -2.84, "tensor": [[-2.42, 0, -1.06], [0, -1.95, 0], [-1.05, 0, -4.15]]}, {"site": "O10", "mean": -3.15, "tensor": [[-4.86, 0, 1.61], [0, -1.97, 0], [1.58, 0, -2.63]]}, {"site": "O11", "mean": -2.81, "tensor": [[-2.38, 0, -1.18], [0, -1.79, 0], [-1.26, 0, -4.27]]}, {"site": "O12", "mean": -3.12, "tensor": [[-4.72, 0, 1.54], [0, -2.04, 0], [1.52, 0, -2.61]]}, {"site": "O13", "mean": -2.8, "tensor": [[-2.47, 0, -1.01], [0, -1.96, 0], [-1.05, 0, -3.98]]}, {"site": "O14", "mean": -3.14, "tensor": [[-4.89, 0, 1.55], [0, -1.92, 0], [1.58, 0, -2.6]]}, {"site": "O15", "mean": -2.83, "tensor": [[-2.42, 0, -1.1], [0, -1.87, 0], [-1.18, 0, -4.2]]}], "infrared_active_frequencies_cm-1": [44, 75, 85, 91, 96, 99, 104, 106, 106, 110, 118, 120, 122, 127, 132, 136, 140, 147, 154, 161, 168, 170, 192, 196, 202, 214, 222, 225, 226, 230, 245, 249, 257, 262, 264, 272, 272, 280, 289, 294, 316, 318, 324, 326, 332, 333, 339, 348, 356, 364, 371, 382, 384, 457, 462, 464, 466, 482, 485, 498, 514, 519, 519, 546, 559, 567, 577, 588, 754, 769, 793, 813], "permittivity_that_each_adds": null, "other_optical_frequencies_cm-1": [], "highest_polar_longitudinal_frequency_cm-1": 825}, "ground_state": {"method": "r²SCAN", "program": "dft", "energy_above_hull_meV_per_atom": 17, "magnetic_order": "none"}, "notes_on_the_results": {"notes": ["The static permittivity is too unsure to count as a result. A polar vibration, at 44 cm⁻¹, is too near zero to tell whether the crystal would distort, since for such a vibration a real frequency under 47 cm⁻¹ can't be told from an imaginary one. As calculated, the static permittivity would be 970 along b, and from 32.5 to 379 in the plane of a and c, with a mean of 460. The polar vibrations' mean frequency, weighted by what each adds and taken over inverse squares, is only roughly 50 cm⁻¹.", "The lowest optical vibration's kinetic energy is 47% O, 32% Ti and 17% Ca, and the highest one's 89% O and 11% Ti."]}, "run_times": {"this_property": ["r²SCAN DFPT Γ-point phonons, permittivity and Born charges with their ground state (25 atoms, 63 k-points, further k-points of its own for the field's response): 2.6 min on 16 vCPUs (Intel Xeon).", "r²SCAN DFPT Γ-point phonons with their ground state (25 atoms, 192 k-points): 5.3 min on 16 vCPUs (Intel Xeon).", "Together these used 2.1 vCPU-hours."]}}